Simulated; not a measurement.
{"formula": "NiPdF6", "space_group": "R-3", "property": "infrared spectrum", "method": {"name": "r²SCAN+U (U = 2.4 eV on Ni), from the harmonic vibrations at Γ and the Born charges, with those charges from Berry phases, and with the electronic permittivity in HSE06", "program": "dft", "known_error": "In our tests of r²SCAN on 200 measured infrared and Raman lines of 41 crystals, half of the frequencies were within 1.6% and nine in ten within 7%, soft ones worst, but no intensity was compared with a measurement; none of those tests was on a magnet."}, "notes": ["In our tests HSE06's electronic permittivity was 5% below the measured one in MnO, and 7 to 25% below PBEsol+U's in four oxides.", "By symmetry, the optical modes are 3Ag + 3Eg, seen in Raman spectra alone; and 4Au + 4Eu, seen in infrared spectra alone.", "The lines are at their harmonic, transverse frequencies. Stability away from Γ wasn't calculated. Intensities are areas, averaged over directions and for a mole of the formula as it's written. A relative one has the largest as 100, and is null where symmetry forbids the line. Brackets give the direction of the field that is absorbed. Only the main shares of the kinetic energy are given. A line with no motion named may still stretch bonds.", "The remaining notes are on the crystal's structure and ground state.", "In our tests on five chlorides and bromides, the gap in r²SCAN with a U was up to 1.5 eV too narrow. We have tested no fluoride, whose gap may be several eV too narrow.", "r²SCAN+U can choose the wrong magnetic order, or give one to a crystal that really has none."], "structure": {"cell": {"a": 4.897, "c": 13.543}, "sites": [["Ni", "3a", 0, 0, 0], ["Pd", "3b", 0, 0, 0.5], ["F", "18f", -0.0077, 0.3449, 0.751]], "relaxed_in": "r²SCAN+U (U = 2.4 eV on Ni)", "starting_structure": "a calculated one from the Materials Cloud three-dimensional crystals database, as copied in the data set Massive Atomic Diversity"}, "values": {"infrared_active_lines": 8, "strongest_line_cm-1": 577, "its_intensity_km_per_mol": 999, "total_intensity_km_per_mol": 1920, "highest_polar_longitudinal_frequency_cm-1": 652, "lines": [{"frequency_cm-1": 160, "symmetry": "Eg", "relative_intensity": null, "raman_active": true, "kinetic_energy": "F 100%"}, {"frequency_cm-1": 205, "symmetry": "Eu (⊥ c)", "relative_intensity": 5, "raman_active": false, "kinetic_energy": "F 76%, Ni 23%"}, {"frequency_cm-1": 214, "symmetry": "Au (∥ c)", "relative_intensity": 8, "raman_active": false, "kinetic_energy": "Ni 53%, F 45%"}, {"frequency_cm-1": 241, "symmetry": "Eu (⊥ c)", "relative_intensity": 4, "raman_active": false, "kinetic_energy": "F 38%, Ni 36%, Pd 25%"}, {"frequency_cm-1": 244, "symmetry": "Ag", "relative_intensity": null, "raman_active": true, "kinetic_energy": "F 100%"}, {"frequency_cm-1": 265, "symmetry": "Ag", "relative_intensity": null, "raman_active": true, "kinetic_energy": "F 100%"}, {"frequency_cm-1": 272, "symmetry": "Au (∥ c)", "relative_intensity": 0, "raman_active": false, "kinetic_energy": "F 69%, Pd 28%"}, {"frequency_cm-1": 296, "symmetry": "Eg", "relative_intensity": null, "raman_active": true, "kinetic_energy": "F 100%"}, {"frequency_cm-1": 366, "symmetry": "Au (∥ c)", "relative_intensity": 5, "raman_active": false, "kinetic_energy": "F 72%, Ni 23%", "motion": "stretches Ni–F"}, {"frequency_cm-1": 382, "symmetry": "Eu (⊥ c)", "relative_intensity": 13, "raman_active": false, "kinetic_energy": "F 70%, Ni 19%", "motion": "stretches Ni–F"}, {"frequency_cm-1": 542, "symmetry": "Eg", "relative_intensity": null, "raman_active": true, "kinetic_energy": "F 100%", "motion": "stretches Pd–F"}, {"frequency_cm-1": 563, "symmetry": "Ag", "relative_intensity": null, "raman_active": true, "kinetic_energy": "F 100%", "motion": "stretches Pd–F and Ni–F"}, {"frequency_cm-1": 577, "symmetry": "Eu (⊥ c)", "relative_intensity": 100, "raman_active": false, "kinetic_energy": "F 75%, Pd 24%", "motion": "stretches Pd–F"}, {"frequency_cm-1": 577, "symmetry": "Au (∥ c)", "relative_intensity": 57, "raman_active": false, "kinetic_energy": "F 74%, Pd 26%", "motion": "stretches Pd–F"}]}, "ground_state": {"method": "r²SCAN+U", "program": "dft", "energy_above_hull_meV_per_atom": 0, "magnetic_order": "ferromagnetic"}, "notes_on_the_results": {"notes": ["The Born charges, as means over directions and each element's atoms, are 2.39 for Ni, 3.23 for Pd and −0.94 for F."]}, "run_times": {"this_property": ["r²SCAN+U finite-difference Γ-point phonons with their ground state (8 atoms, 196 k-points, spin-polarised): 2.1 min on 16 vCPUs (AMD EPYC).", "r²SCAN+U single point with Berry-phase polarisation (8 atoms, 6×6×6 k-mesh, spin-polarised): 33 s on 4 vCPUs (AMD EPYC).", "r²SCAN+U single point with Berry-phase polarisation, 8 runs (8 atoms, 6×6×6 k-mesh, spin-polarised): 26 to 40 s each on 16 vCPUs (AMD EPYC), summing to 4.2 min.", "HSE06 single point (8 atoms, 4×4×4 k-mesh, spin-polarised): 17 s on 16 vCPUs (AMD EPYC).", "HSE06 DFPT permittivity and Born charges with their ground state (8 atoms, 4×4×4 k-mesh, 4×4×4 k-mesh for the field's response in a reduced basis, 3×3×3 k-mesh for the exact exchange in that response, spin-polarised): 10 min on 16 vCPUs (AMD EPYC).", "Together these used 4.6 vCPU-hours."]}}